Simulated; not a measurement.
{"material": "amorphous SiO₂/largely crystalline HfO₂ with an oxide layer of 50% Mo and 50% Pm", "family": "dipole layers between amorphous silica and largely crystalline hafnia", "design": {"dopant": "Mo", "codopant": "Pm", "share": 50}, "added_cations_1e14_per_cm2": {"Mo": 3.63, "Pm": 3.63}, "method": "Learned potentials made this structure. NEP89 quenched the two films, and PET-MAD relaxed them, and then, with every mass set to 25 u, melted the middle of the stack at 5000 K, held it at 3200 K for 4.5 ps, cooled it to 1400 K in 9 ps and then to 100 K, and relaxed it. r²SCAN in our DFT code at 500 eV (PAW, Γ point, dipole correction) then relaxed it for up to 12 steps, towards 0.12 eV/Å. Atoms tagged 0 stayed where the potentials put them, and those tagged 2 moved as one body. The undoped stacks' and crystalline oxides' values were calculated beforehand in our DFT code, with the same PAW files. A threshold shift is the vacuum step of a blank, which is the same stack with a layer of HfO₂, less this stack's. The learned potential is poor for open 4f shells, so it melted La in place of Pm, and only the DFT relaxation tells the two apart. There Pm is trivalent, with its 4f electrons held in the core, so their levels are left out of the gap.", "check_against_measurements": "This method missed its check: for six elements, differences between mean shifts were 0.32 V off, where 0.25 was allowed and predicting no change gives 0.44. That supports a large change's direction, and not its size. The other quantities are unchecked. No measured shift was compared for Mo. No measured shift was compared for Pm.", "limits": "There is no silicon channel, gate metal or fixed charge, and the layer was put at the interface by hand. The potentials have no explicit long-range electrostatics. PET-MAD's energies favour large dipoles more than r²SCAN's do, so it probably exaggerates differences between layers. The slab's free faces can set its gap. The melt's height is fixed by an assumed volume for each oxide, which the added thickness mostly repeats.", "note": "This is one small glass. Its step scatters from glass to glass by 0.6 to 1.2 V, depending on the layer, so only the mean of many is a prediction. A state's shares are as our DFT code divides it among the atoms, and another division would give other shares.", "caution": "Some of these results are doubtful; see the notes after them.", "zero_of_the_shifts": "The blank only adds HfO₂ to HfO₂, which should shift nothing, yet its vacuum step lies 0.26 ± 0.05 V from that of the stack with no layer, for an unknown cause. So the zero of these shifts is unsure by about that much, and those from the blank were mostly more negative than the measured ones.", "threshold_shift_of_all_cells_V": {"mean": -0.366, "standard_error": 0.074, "cells": 124, "mean_from_the_stack_with_no_layer": -0.095}, "r2SCAN": {"vacuum_step_hafnia_less_silica_eV": -0.24, "slab_gap_eV": 1.712, "highest_filled_state_shares": {"O": 0.95, "Si": 0.0, "Hf": 0.04, "Pm": 0.0, "Mo": 0.0}, "lowest_empty_state_shares": {"O": 0.38, "Si": 0.0, "Hf": 0.01, "Pm": 0.02, "Mo": 0.58}, "threshold_shift_V": -0.931, "largest_force_left_eV_per_angstrom": 1.506, "dopants": {"Mo": {"effective_coordination_number": 4.14, "oxygen_bond_angstrom": 1.788, "share_of_its_oxygens_on_Si": 0.06, "share_of_its_oxygens_on_Hf": 0.53}, "Pm": {"effective_coordination_number": 5.53, "oxygen_bond_angstrom": 2.373, "share_of_its_oxygens_on_Si": 0.29, "share_of_its_oxygens_on_Hf": 0.43}}, "Si_O_Si_bridges": 45, "oxygens_on_one_Si": 6, "O_O_bonds": 0}, "structure_from_the_learned_potentials": {"cell_angstrom": [10.5, 10.5, 30.0], "elements": "O O O O O Si Si O O O O O O O Si O O Si O O O Si Si Si Si O O Si O O O Si O Si O O O O O O O Si O O O Si O Si O O Si Si O O Si O Si O O Si Si O O O Si O Si O O Si O Si Hf Hf Hf Hf Hf O O O O Hf O O Hf O Hf Hf Hf O O O O Hf O Hf O O O O O O O O O O O O O O O Hf Hf O Hf O Hf O O O Hf O Hf O O O O Hf O Hf O Hf Hf Hf O O O O O O O O O Hf O Pm Mo O O O O O O O Pm O O Mo O O O Pm Pm O O O O Mo O Mo", "tags": "11101111001111100001111010001011000001101101100001000001001011000110000121212121212221212211122211122221221121121221221211112211111121221221221111111111111111111111111111", "positions_angstrom": [[5.66, 2.649, 12.782], [4.337, 4.778, 13.979], [2.136, 4.422, 9.996], [6.349, 4.383, 5.738], [6.95, 8.97, 9.369], [4.783, 4.054, 12.656], [2.681, 3.01, 10.605], [1.796, 0.33, 15.417], [3.03, 7.819, 6.09], [0.044, 4.913, 8.468], [10.041, 0.304, 9.967], [5.298, 5.305, 11.623], [8.321, 9.577, 11.818], [7.8, 5.142, 11.24], [0.375, 3.981, 13.559], [4.617, 9.996, 6.259], [5.6, 1.878, 5.744], [1.66, 4.864, 8.525], [2.139, 3.711, 7.492], [3.426, 3.598, 11.895], [6.487, 7.712, 11.574], [6.469, 1.82, 11.57], [2.462, 8.747, 9.442], [7.954, 4.515, 6.002], [6.54, 6.154, 10.931], [3.749, 8.804, 8.439], [10.024, 2.492, 7.424], [2.183, 3.877, 5.872], [6.098, 2.59, 10.191], [4.959, 3.397, 7.818], [1.482, 4.681, 19.702], [8.675, 3.751, 11.301], [3.728, 3.622, 5.442], [8.817, 10.15, 6.138], [9.662, 0.844, 5.407], [1.021, 2.878, 5.276], [1.15, 9.013, 8.437], [2.924, 0.52, 12.702], [6.438, 6.43, 9.324], [2.187, 6.271, 7.93], [9.948, 4.004, 12.223], [1.784, 0.449, 11.497], [5.723, 0.973, 8.217], [9.846, 8.45, 10.142], [2.479, 10.129, 10.324], [6.803, 7.678, 8.289], [1.872, 5.429, 5.463], [10.202, 9.527, 8.921], [5.679, 7.827, 7.12], [2.48, 7.549, 10.514], [5.149, 3.364, 6.19], [10.038, 2.383, 5.796], [9.385, 9.998, 7.64], [8.171, 4.303, 7.618], [5.798, 0.552, 6.635], [3.644, 2.165, 9.629], [9.48, 3.697, 8.366], [8.848, 3.365, 5.256], [6.198, 0.2, 11.381], [4.233, 8.568, 6.925], [6.941, 9.217, 11.002], [9.08, 3.238, 9.839], [7.244, 10.468, 6.255], [8.555, 5.945, 5.486], [9.135, 7.288, 6.205], [1.517, 1.98, 11.039], [5.105, 2.269, 8.946], [8.223, 7.359, 7.564], [0.26, 7.228, 6.383], [1.817, 6.752, 6.418], [8.934, 8.699, 5.404], [9.779, 9.731, 11.196], [0.862, 1.378, 24.308], [5.038, 4.816, 20.559], [3.456, 3.129, 23.223], [10.283, 8.43, 20.635], [8.704, 6.628, 23.2], [3.831, 3.132, 21.12], [2.34, 4.877, 22.927], [4.054, 5.283, 18.88], [7.585, 4.879, 22.915], [7.673, 10.148, 19.362], [4.827, 3.133, 24.696], [7.269, 10.123, 24.733], [6.121, 1.377, 24.319], [8.071, 0.365, 14.422], [3.457, 6.63, 23.22], [10.252, 1.298, 20.475], [8.702, 10.128, 23.199], [2.013, 3.126, 24.744], [1.25, 1.291, 19.202], [2.064, 3.327, 16.527], [9.47, 3.182, 20.91], [6.122, 4.878, 24.316], [10.071, 3.128, 24.675], [0.866, 4.876, 24.31], [8.968, 8.418, 18.958], [7.953, 2.406, 11.972], [9.573, 5.905, 18.711], [4.866, 1.385, 22.737], [4.867, 8.379, 22.736], [7.27, 6.629, 24.731], [2.012, 6.629, 24.736], [6.14, 10.235, 20.722], [7.586, 8.378, 22.912], [10.113, 1.382, 22.718], [6.49, 1.312, 18.573], [5.729, 3.343, 16.843], [10.114, 8.382, 22.72], [9.614, 6.338, 15.845], [6.171, 6.596, 20.767], [6.123, 8.376, 24.315], [0.87, 2.23, 15.653], [7.27, 3.13, 24.733], [0.865, 8.38, 24.307], [3.688, 6.621, 21.107], [3.455, 10.132, 23.219], [4.826, 10.132, 24.691], [0.942, 6.804, 20.881], [2.011, 10.129, 24.74], [5.026, 8.369, 20.633], [1.203, 5.352, 13.531], [4.86, 1.372, 20.492], [7.316, 5.148, 14.592], [10.072, 6.63, 24.674], [4.826, 6.63, 24.696], [9.029, 1.003, 19.003], [7.649, 6.726, 19.344], [3.689, 8.35, 19.068], [2.418, 6.448, 19.458], [3.919, 0.746, 18.879], [10.298, 5.023, 20.536], [8.703, 3.129, 23.2], [2.334, 10.157, 19.497], [2.338, 1.381, 22.925], [10.114, 4.877, 22.722], [4.502, 10.201, 15.023], [2.341, 8.382, 22.926], [4.864, 4.883, 22.737], [0.918, 10.045, 20.985], [10.07, 10.134, 24.673], [7.585, 1.378, 22.921], [8.853, 6.666, 21.045], [0.003, 7.303, 17.548], [7.702, 8.146, 14.781], [2.812, 6.428, 12.491], [6.772, 3.103, 18.275], [8.286, 3.163, 17.396], [9.889, 3.615, 14.866], [7.185, 6.76, 17.125], [3.611, 10.087, 21.125], [8.857, 10.051, 21.073], [9.667, 1.153, 16.309], [1.074, 8.491, 18.883], [5.098, 8.687, 17.062], [10.048, 8.895, 16.117], [2.585, 8.44, 13.92], [7.9, 6.577, 15.515], [6.41, 8.389, 19.042], [6.825, 4.871, 18.982], [7.489, 9.926, 17.056], [3.644, 4.996, 16.476], [7.688, 2.866, 15.06], [1.738, 6.421, 17.444], [0.514, 10.131, 12.192], [4.436, 7.045, 15.999], [1.318, 2.662, 13.755], [2.949, 10.101, 14.286], [6.108, 3.024, 20.188], [8.782, 10.151, 15.878]]}, "structure_after_r2SCAN": {"cell_angstrom": [10.5, 10.5, 30.0], "elements": "O O O O O Si Si O O O O O O O Si O O Si O O O Si Si Si Si O O Si O O O Si O Si O O O O O O O Si O O O Si O Si O O Si Si O O Si O Si O O Si Si O O O Si O Si O O Si O Si Hf Hf Hf Hf Hf O O O O Hf O O Hf O Hf Hf Hf O O O O Hf O Hf O O O O O O O O O O O O O O O Hf Hf O Hf O Hf O O O Hf O Hf O O O O Hf O Hf O Hf Hf Hf O O O O O O O O O Hf O Pm Mo O O O O O O O Pm O O Mo O O O Pm Pm O O O O Mo O Mo", "tags": "11101111001111100001111010001011000001101101100001000001001011000110000121212121212221212211122211122221221121121221221211112211111121221221221111111111111111111111111111", "positions_angstrom": [[5.648, 2.766, 12.736], [4.166, 4.849, 13.742], [2.185, 4.432, 9.958], [6.349, 4.383, 5.738], [6.964, 8.968, 9.346], [4.665, 4.089, 12.472], [2.632, 2.979, 10.503], [1.336, 0.537, 15.576], [3.03, 7.819, 6.09], [0.044, 4.913, 8.468], [9.939, 0.308, 9.938], [5.22, 5.288, 11.449], [8.276, 9.52, 11.817], [7.787, 5.218, 11.166], [0.362, 4.083, 13.529], [4.617, 9.996, 6.259], [5.6, 1.878, 5.744], [1.66, 4.864, 8.525], [2.139, 3.711, 7.492], [3.396, 3.38, 11.829], [6.399, 7.712, 11.51], [6.514, 1.842, 11.619], [2.47, 8.762, 9.48], [7.954, 4.515, 6.002], [6.481, 6.16, 10.863], [3.749, 8.804, 8.439], [10.024, 2.492, 7.424], [2.183, 3.877, 5.872], [6.104, 2.577, 10.208], [4.959, 3.397, 7.818], [1.169, 5.175, 18.91], [8.726, 3.875, 11.261], [3.728, 3.622, 5.442], [8.817, 10.15, 6.138], [9.662, 0.844, 5.407], [1.021, 2.878, 5.276], [1.15, 9.013, 8.437], [2.726, 0.743, 12.645], [6.4, 6.423, 9.263], [2.187, 6.271, 7.93], [10.04, 4.216, 12.106], [1.653, 0.553, 11.411], [5.723, 0.973, 8.217], [9.862, 8.453, 10.15], [2.397, 10.185, 10.304], [6.803, 7.678, 8.289], [1.872, 5.429, 5.463], [10.202, 9.527, 8.921], [5.679, 7.827, 7.12], [2.562, 7.64, 10.627], [5.149, 3.364, 6.19], [10.038, 2.383, 5.796], [9.385, 9.998, 7.64], [8.171, 4.303, 7.618], [5.798, 0.552, 6.635], [3.62, 2.12, 9.558], [9.48, 3.697, 8.366], [8.848, 3.365, 5.256], [6.206, 0.23, 11.295], [4.233, 8.568, 6.925], [6.891, 9.222, 10.976], [9.074, 3.244, 9.83], [7.244, 10.468, 6.255], [8.555, 5.945, 5.486], [9.135, 7.288, 6.205], [1.361, 2.043, 10.848], [5.11, 2.266, 8.96], [8.223, 7.359, 7.564], [0.26, 7.228, 6.383], [1.817, 6.752, 6.418], [8.934, 8.699, 5.404], [9.712, 9.741, 11.176], [0.5, 1.869, 23.498], [4.709, 5.309, 19.784], [3.095, 3.62, 22.413], [9.937, 8.924, 19.828], [8.343, 7.12, 22.39], [3.451, 3.646, 20.305], [1.978, 5.368, 22.117], [3.764, 5.867, 18.062], [7.223, 5.37, 22.105], [7.224, 10.577, 18.558], [4.465, 3.624, 23.886], [6.908, 10.614, 23.923], [5.76, 1.868, 23.509], [7.188, 0.743, 13.724], [3.096, 7.121, 22.41], [9.798, 1.748, 19.624], [8.341, 10.619, 22.389], [1.652, 3.617, 23.934], [0.596, 1.608, 18.06], [1.569, 3.715, 16.386], [9.168, 3.659, 20.066], [5.76, 5.369, 23.506], [9.71, 3.619, 23.865], [0.504, 5.367, 23.5], [8.603, 8.867, 18.157], [7.971, 2.582, 11.998], [9.235, 6.361, 17.916], [4.505, 1.876, 21.927], [4.505, 8.87, 21.926], [6.909, 7.12, 23.92], [1.65, 7.12, 23.926], [5.739, 10.68, 19.918], [7.224, 8.869, 22.102], [9.752, 1.873, 21.908], [5.996, 1.749, 17.838], [5.362, 3.836, 16.213], [9.753, 8.873, 21.91], [9.161, 6.769, 15.08], [5.821, 7.074, 20.079], [5.761, 8.867, 23.504], [0.4, 2.452, 15.801], [6.908, 3.621, 23.922], [0.504, 8.87, 23.497], [3.318, 7.141, 20.28], [3.093, 10.623, 22.409], [4.464, 10.623, 23.881], [0.596, 7.299, 20.096], [1.649, 10.62, 23.93], [4.633, 8.843, 19.843], [1.368, 5.352, 13.612], [4.456, 1.869, 19.724], [6.978, 5.392, 13.953], [9.711, 7.121, 23.864], [4.464, 7.121, 23.886], [8.489, 1.527, 18.233], [7.295, 7.153, 18.642], [3.345, 8.873, 18.16], [2.036, 6.959, 18.646], [3.341, 1.49, 18.158], [9.982, 5.507, 19.742], [8.341, 3.62, 22.39], [1.964, 10.64, 18.59], [1.977, 1.872, 22.115], [9.752, 5.368, 21.912], [3.975, 10.462, 15.058], [1.979, 8.873, 22.116], [4.503, 5.374, 21.927], [0.573, 10.591, 20.094], [9.708, 10.625, 23.863], [7.224, 1.869, 22.111], [8.534, 7.146, 20.26], [-0.373, 7.763, 16.742], [7.092, 8.484, 14.127], [2.866, 6.842, 12.868], [6.384, 3.538, 17.631], [7.946, 3.622, 16.846], [9.675, 3.922, 14.676], [6.707, 7.037, 16.414], [3.225, 10.541, 20.276], [8.5, 10.532, 20.241], [8.834, 1.46, 15.501], [0.712, 8.899, 18.089], [4.809, 8.508, 16.29], [9.47, 9.308, 15.282], [2.049, 8.83, 13.909], [7.44, 6.881, 14.795], [6.043, 8.756, 18.319], [6.456, 5.324, 18.356], [6.874, 10.168, 16.343], [3.186, 5.159, 15.886], [7.559, 3.119, 14.593], [1.375, 6.887, 16.631], [0.401, 10.248, 12.162], [3.936, 7.17, 14.764], [1.054, 2.626, 13.839], [2.43, 10.469, 14.289], [5.782, 3.469, 19.528], [8.051, 10.398, 15.049]]}, "notes_on_the_results": {"known_limit": "Where our DFT code holds a lanthanide's 4f shell in the core, it uses pslibrary's PAW files with an added f projector. That projector was set by agreement with VASP, so a repeat in VASP isn't wholly independent. "}, "run_times": ["melt and quench of 2 cells with the learned potential PET-MAD, 64 runs (170 atoms): 2,472 to 7,018 s each on 4 vCPUs (AMD EPYC, Intel Xeon).", "r²SCAN relaxation in our DFT code, 126 runs (170 atoms): 130 to 1,284 s each on 16 vCPUs (AMD EPYC, Intel Xeon).", "HSE06 single point in our DFT code, 4 runs (170 atoms): 498 to 1,972 s each on 16 vCPUs (AMD EPYC, Intel Xeon)."]}